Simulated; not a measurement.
{"formula": "SrCa2Zn2", "space_group": "Cmmm", "property": "plasma frequency and Fermi velocity", "method": {"name": "r²SCAN", "program": "The DFT code and BoltzTraP2 26.3.1", "known_error": "In our tests on 28 metals, its plasma frequencies missed the measured ones by 13% in the median and were mostly too high, most of all in the magnets Fe and FeSn, at 1.7 and 2.6 times the measured."}, "notes": ["BoltzTraP2 interpolated the bands from 4038 irreducible k-points. The sums over the Fermi surface are at 300 K, without spin–orbit coupling. The plasma frequency is Drude's, unscreened. All electrons are taken to have one mean free path λ, which isn't calculated. Correlations that make electrons heavier are left out."], "values": {"plasma_frequency_eV": 4.25, "rms_fermi_velocity_1e5_m_per_s": 5.27, "resistivity_times_mean_free_path_1e-16_ohm_m2": 15.5, "lowest_plasma_frequency_eV": 2.88, "highest_plasma_frequency_eV": 5.23, "resistivity_times_mean_free_path_along_best_axis_1e-16_ohm_m2": 10.7, "resistivity_times_mean_free_path_along_worst_axis_1e-16_ohm_m2": 29.9}, "structure": {"cell": {"a": 4.402, "b": 16.538, "c": 4.371}, "sites": [["Sr", "2a", 0, 0, 0], ["Ca", "4j", 0, 0.3439, 0.5], ["Zn", "4i", 0, 0.2079, 0]], "relaxed_in": "r²SCAN", "starting_structure": "a calculated one from the Alexandria database"}, "ground_state": {"method": "r²SCAN", "program": "dft", "energy_above_hull_meV_per_atom": 11, "magnetic_order": "none"}, "notes_on_the_results": {"notes": ["The plasma frequency is 5.23 eV along a, 4.32 along c and 2.88 along b, with a root mean square of 4.25. On their own k-mesh, these sums have 0.79 states per eV and atom at the Fermi level.", "The resistivity times λ is 10.7 × 10⁻¹⁶ Ω m² along a, 15.1 along c and 29.9 along b, with a harmonic mean of 15.5."]}, "run_times": {"this_property": ["r²SCAN single point with band energies, 2 runs (5 atoms, 270 k-points): 16 s (bands at 88 k-points) and 16 s (bands at 240 k-points) on 4 vCPUs (AMD EPYC).", "r²SCAN single point with band energies, 7 runs (5 atoms, 270 k-points): from 6 s (bands at 320 k-points) to 31 s (bands at 4,038 k-points) on 16 vCPUs (AMD EPYC), summing to 97 s.", "BoltzTraP2, band interpolation and Boltzmann transport, 4 runs (5 atoms, 4 bands): from 5 s (88 irreducible k-points) to 12 s (1,480 irreducible k-points) on 4 vCPUs (Intel Xeon), summing to 30 s.", "BoltzTraP2, band interpolation and Boltzmann transport (5 atoms, 4 bands, 4,038 irreducible k-points): 66 s on 32 vCPUs (AMD EPYC).", "Together these used 65 vCPU-minutes."]}}